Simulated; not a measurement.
{"material": "amorphous Al₇₀Hf₁₆Si₁₄ oxide", "family": "amorphous high-κ oxides", "design": {"base": "Al", "second": "Si", "second_percent": 14, "third": "Hf", "third_percent": 16, "fourth": null, "fourth_percent": 0, "nitrogen": 0}, "nominal_atomic_percent": {"Al": 26.42, "Hf": 6.04, "O": 62.26, "Si": 5.28}, "method": "One cell of this glass, which learned potentials quenched from the melt and DFT then relaxed. One cell's values scatter about the glass's. Springs kept the hot anions from pairing. So fast a quench leaves more disorder than a real glass has, and the composition may really crystallise or unmix. VASP then calculated the cells in r²SCAN+rVV10 at one k-point, without spin. A cell counts as relaxed if no force is over 0.15 eV/Å. A learned potential proposes how the ions follow a strain or a field, and directions in which it slides are pinned. That can leave one cell's modulus a fifth too high. The moduli are Voigt's averages, an upper bound. Neighbours are counted within 1.32 times the cation's usual distance to its three nearest anions, and their means are over the cations. The mean bond length averages each kind of bond's median. The formation energy is from the elements' crystals and molecules, whose runs had their own cutoff and k-meshes, with no correction. The electrons' responses are plain r²SCAN's. The spectrum is of independent electrons on a finer mesh, with the empty bands raised by HSE06's shift. Tauc's line is fitted where α is 30,000 to 200,000 per cm, and no gap is given where it ends well below the cells' lowest transitions. The index is at 633 nm, from ε∞ in a finite field, with that spectrum's dispersion.", "check_against_measurements": {"summary": "Against measurements on dense films and bulk glasses of oxides and oxynitrides, this method's mean error, and its root-mean-square error in a change, were: density 1% low and 5% (45 cases); Young's modulus 18% low and 21% (29 cases); index 1% high and 3% (34 cases); dielectric constant κ 3% low and 37% (76 cases); Tauc gap 13% low and 23% (31 cases, and 1 with no value). Over amorphous materials of all sorts, they were 1% high and 2% for 50 bond lengths, and 1% high and 13% for 53 coordination numbers. No formation energy or thermal conductivity was compared.", "properties": {"density": {"bar": "met", "least_change_taken_as_resolved": "12%"}, "Young's modulus": {"bar": "missed, with an error in a change of 21% (23% among films), against a bar of 11% and 64% for predicting no change", "least_change_taken_as_resolved": "26%"}, "refractive index": {"bar": "missed, with an error in a change of 4.1% among films, against a bar of 3.5% and 19% for predicting no change", "least_change_taken_as_resolved": "7%"}, "dielectric constant κ": {"bar": "missed, with an error in a change of 37% (45% among films), against a bar of 15% and 90% for predicting no change", "least_change_taken_as_resolved": "57%"}, "Tauc gap": {"bar": "missed, with an error in a change of 23%, against a bar of 9% and 39% for predicting no change", "least_change_taken_as_resolved": "26%"}, "mean bond length": {"bar": "missed, with an error in a change of 2.7% among films, against a bar of 2% and 22% for predicting no change", "least_change_taken_as_resolved": "4%"}, "mean coordination number": {"bar": "missed, with an error in a change of 13% (15% among films), against a bar of 10% and 69% for predicting no change", "least_change_taken_as_resolved": "17%"}}}, "atoms_in_the_cell": {"Al": 26, "Hf": 6, "O": 61, "Si": 5}, "density_g_per_cm3": 4.319, "youngs_modulus_gpa": 142.855, "mean_coordination": 4.838, "mean_bond_length_angstrom": 1.854, "formation_energy_ev_per_atom": -3.26, "bulk_modulus_gpa": 121.91, "shear_modulus_gpa": 54.747, "failures": [], "structure_from_the_learned_potential": {"cubic_cell_side_angstrom": 10.38, "positions_angstrom": {"Al": [[3.865, 7.512, 7.612], [1.946, 7.966, 0.737], [7.829, 4.758, 5.342], [3.039, 4.573, 7.024], [8.875, 5.968, 3.08], [4.315, 5.425, 4.191], [4.846, 6.864, 10.141], [1.763, 2.673, 5.241], [5.374, 3.903, 1.469], [1.438, 9.862, 8.478], [5.328, 4.501, 8.826], [4.521, 1.035, 1.593], [10.263, 4.007, 7.381], [6.752, 0.259, 3.621], [1.105, 0.394, 0.643], [3.728, 1.82, 7.718], [9.095, 6.92, 0.238], [6.671, 9.306, 0.349], [8.929, 9.477, 1.909], [2.512, 2.651, 2.02], [1.729, 5.511, 0.554], [4.019, 10.043, 9.357], [8.282, 2.998, 2.454], [8.6, 8.174, 4.993], [0.596, 7.969, 3.564], [2.721, 9.708, 3.283]], "Hf": [[7.864, 2.52, 9.873], [4.882, 2.561, 4.698], [8.96, 9.684, 8.754], [6.347, 9.888, 7.07], [0.847, 7.488, 7.07], [8.229, 1.84, 5.59]], "O": [[0.163, 8.306, 8.756], [9.973, 5.789, 7.379], [4.31, 8.357, 9.105], [2.537, 6.256, 7.12], [8.459, 5.914, 1.446], [0.31, 6.191, 3.152], [0.302, 1.604, 5.337], [5.342, 1.253, 3.102], [8.679, 8.67, 0.324], [2.848, 2.531, 3.746], [4.998, 8.351, 6.387], [1.377, 2.178, 0.64], [7.317, 5.517, 6.886], [2.727, 6.006, 3.865], [1.856, 4.413, 1.979], [5.107, 0.048, 0.324], [2.185, 9.467, 10.284], [5.358, 6.749, 4.313], [3.933, 3.535, 8.193], [6.562, 3.297, 8.731], [2.712, 0.788, 8.694], [6.797, 8.956, 4.673], [6.921, 9.149, 8.803], [0.38, 9.94, 6.974], [5.94, 7.774, 0.709], [9.079, 10.026, 5.033], [8.467, 7.995, 6.92], [7.221, 9.9, 2.076], [6.696, 3.331, 5.301], [2.45, 8.682, 7.472], [1.952, 8.334, 2.449], [0.166, 0.396, 9.47], [9.249, 8.232, 3.135], [5.226, 5.039, 0.166], [9.023, 3.565, 6.23], [1.119, 4.421, 9.779], [1.361, 9.739, 4.403], [4.246, 9.211, 3.95], [9.409, 3.086, 0.973], [0.131, 7.736, 5.26], [9.735, 3.008, 8.883], [8.073, 1.593, 3.538], [8.205, 6.434, 4.65], [5.056, 4.184, 3.176], [4.821, 6.117, 8.351], [0.919, 4.033, 4.465], [2.811, 0.594, 2.015], [4.073, 4.377, 5.593], [6.271, 0.908, 5.394], [5.021, 0.602, 8.001], [6.914, 3.022, 1.284], [0.556, 6.86, 0.544], [1.54, 3.593, 6.903], [3.376, 1.861, 6.006], [4.079, 2.692, 1.146], [7.88, 0.626, 10.083], [8.09, 0.656, 7.303], [8.492, 4.274, 3.59], [3.071, 6.637, 0.385], [8.273, 6.458, 9.172], [0.003, 10.376, 1.878]], "Si": [[1.467, 5.112, 3.478], [5.277, 8.255, 4.742], [8.376, 6.451, 7.597], [0.273, 3.15, 10.272], [0.246, 10.372, 5.419]]}}, "structure_relaxed_by_dft": {"cubic_cell_side_angstrom": 10.356, "positions_angstrom": {"Al": [[3.855, 7.499, 7.589], [1.935, 7.937, 0.725], [7.801, 4.748, 5.332], [3.033, 4.569, 7.018], [8.838, 5.958, 3.074], [4.307, 5.409, 4.177], [4.842, 6.854, 10.116], [1.767, 2.669, 5.233], [5.369, 3.897, 1.464], [1.431, 9.843, 8.467], [5.325, 4.495, 8.8], [4.52, 1.036, 1.584], [10.239, 3.999, 7.366], [6.744, 0.262, 3.615], [1.125, 0.394, 0.66], [3.719, 1.818, 7.709], [9.069, 6.899, 0.245], [6.66, 9.296, 0.34], [8.908, 9.462, 1.908], [2.511, 2.65, 2.01], [1.73, 5.484, 0.535], [4.007, 10.017, 9.326], [8.27, 2.991, 2.447], [8.578, 8.161, 4.978], [0.593, 7.944, 3.552], [2.713, 9.689, 3.271]], "Hf": [[7.842, 2.499, 9.853], [4.867, 2.544, 4.688], [8.944, 9.661, 8.734], [6.334, 9.856, 7.044], [0.845, 7.484, 7.056], [8.218, 1.836, 5.583]], "O": [[0.18, 8.288, 8.752], [9.942, 5.781, 7.358], [4.308, 8.336, 9.079], [2.524, 6.25, 7.106], [8.421, 5.884, 1.441], [0.295, 6.174, 3.145], [0.297, 1.607, 5.341], [5.331, 1.249, 3.098], [8.67, 8.649, 0.328], [2.831, 2.51, 3.732], [4.985, 8.319, 6.361], [1.384, 2.172, 0.642], [7.277, 5.51, 6.872], [2.722, 6.009, 3.852], [1.857, 4.403, 1.972], [5.098, 0.059, 0.309], [2.181, 9.441, 10.255], [5.364, 6.725, 4.275], [3.926, 3.528, 8.182], [6.555, 3.287, 8.701], [2.696, 0.798, 8.683], [6.786, 8.938, 4.666], [6.91, 9.118, 8.78], [0.363, 9.911, 6.968], [5.924, 7.766, 0.722], [9.05, 10.006, 5.021], [8.451, 7.99, 6.905], [7.203, 9.873, 2.077], [6.67, 3.324, 5.289], [2.451, 8.681, 7.449], [1.938, 8.319, 2.436], [0.163, 0.408, 9.467], [9.22, 8.207, 3.123], [5.229, 5.033, 0.163], [8.996, 3.568, 6.218], [1.126, 4.392, 9.73], [1.367, 9.721, 4.402], [4.237, 9.188, 3.934], [9.392, 3.068, 0.969], [0.127, 7.727, 5.245], [9.701, 2.991, 8.848], [8.063, 1.588, 3.528], [8.186, 6.423, 4.651], [5.03, 4.162, 3.166], [4.805, 6.101, 8.322], [0.922, 4.032, 4.469], [2.806, 0.586, 1.991], [4.049, 4.369, 5.578], [6.257, 0.901, 5.384], [5.002, 0.591, 7.976], [6.897, 2.998, 1.287], [0.549, 6.824, 0.543], [1.539, 3.584, 6.895], [3.367, 1.854, 5.999], [4.076, 2.691, 1.137], [7.843, 0.603, 10.082], [8.075, 0.658, 7.295], [8.466, 4.265, 3.588], [3.065, 6.615, 0.367], [8.249, 6.449, 9.152], [0.003, 0.009, 1.885]], "Si": [[1.463, 5.105, 3.468], [5.271, 8.228, 4.719], [8.349, 6.442, 7.578], [0.274, 3.123, 10.233], [0.243, 10.347, 5.409]]}}, "run_times": ["melt and quench on the learned potential PET-MAD-S 1.6 (with VASP's single points, to correct its pressure), 6 runs (98 to 101 atoms): 5,520 to 10,373 s each on 4 vCPUs (AMD EPYC).", "r²SCAN+rVV10 relaxation in VASP, 6 runs (98 to 101 atoms): 230 to 352 s each on 16 vCPUs (AMD EPYC, Intel Xeon).", "r²SCAN response to a field in VASP, 4 runs (98 to 101 atoms): 689 to 1,121 s each on 16 vCPUs (AMD EPYC, Intel Xeon).", "r²SCAN+rVV10 force constants in VASP, 4 runs (98 to 101 atoms): 440 to 737 s each on 16 vCPUs (AMD EPYC, Intel Xeon).", "r²SCAN+rVV10 elastic constants in VASP, 6 runs (98 to 101 atoms): 675 to 947 s each on 16 vCPUs (AMD EPYC, Intel Xeon).", "HSE06 levels in VASP, 4 runs (98 to 101 atoms): 120 to 183 s each on 16 vCPUs (AMD EPYC, Intel Xeon).", "r²SCAN optical spectrum in VASP, 4 runs (98 to 101 atoms): 314 to 621 s each on 16 vCPUs (AMD EPYC, Intel Xeon)."]}